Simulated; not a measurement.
{"material": "amorphous SiO₂/largely crystalline HfO₂ with an oxide layer of 50% Ca and 50% U", "family": "dipole layers between amorphous silica and largely crystalline hafnia", "design": {"dopant": "U", "codopant": "Ca", "share": 50}, "added_cations_1e14_per_cm2": {"Ca": 3.63, "U": 3.63}, "method": "Learned potentials made this structure. NEP89 quenched the two films, and PET-MAD relaxed them, and then, with every mass set to 25 u, melted the middle of the stack at 5000 K, held it at 3200 K for 4.5 ps, cooled it to 1400 K in 9 ps and then to 100 K, and relaxed it. r²SCAN at 500 eV (PAW, Γ point, dipole correction) then relaxed it for up to 12 steps, towards 0.12 eV/Å. Atoms tagged 0 stayed where the potentials put them, and those tagged 2 moved as one body. The undoped stacks' and crystalline oxides' values were calculated beforehand in the DFT code, with the same PAW files. A threshold shift is the vacuum step of a blank, which is the same stack with a layer of HfO₂, less this stack's.", "check_against_measurements": "This method missed its check: for six elements, differences between mean shifts were 0.32 V off, where 0.25 was allowed and predicting no change gives 0.44. That supports a large change's direction, and not its size. The other quantities are unchecked. No measured shift was compared for Ca. No measured shift was compared for U.", "limits": "There is no silicon channel, gate metal or fixed charge, and the layer was put at the interface by hand. The potentials have no explicit long-range electrostatics. PET-MAD's energies favour large dipoles more than r²SCAN's do, so it probably exaggerates differences between layers. The slab's free faces can set its gap. The melt's height is fixed by an assumed volume for each oxide, which the added thickness mostly repeats.", "note": "This is one small glass. Its step scatters from glass to glass by 0.6 to 1.2 V, depending on the layer, so only the mean of many is a prediction. A state's shares are as the DFT code divides it among the atoms, and another division would give other shares.", "zero_of_the_shifts": "The blank only adds HfO₂ to HfO₂, which should shift nothing, yet its vacuum step lies 0.26 ± 0.05 V from that of the stack with no layer, for an unknown cause. So the zero of these shifts is unsure by about that much, and those from the blank were mostly more negative than the measured ones.", "threshold_shift_of_all_cells_V": {"mean": -0.321, "standard_error": 0.074, "cells": 124, "mean_from_the_stack_with_no_layer": -0.041}, "r2SCAN": {"vacuum_step_hafnia_less_silica_eV": -0.664, "slab_gap_eV": 1.169, "highest_filled_state_shares": {"Si": 0.0, "O": 0.94, "Hf": 0.05, "Ca": 0.0, "U": 0.02}, "lowest_empty_state_shares": {"Si": 0.0, "O": 0.08, "Hf": 0.0, "Ca": 0.0, "U": 0.92}, "threshold_shift_V": -0.876, "largest_force_left_eV_per_angstrom": 0.055, "dopants": {"Ca": {"effective_coordination_number": 4.43, "oxygen_bond_angstrom": 2.345, "share_of_its_oxygens_on_Si": 0.53, "share_of_its_oxygens_on_Hf": 0.53}, "U": {"effective_coordination_number": 5.41, "oxygen_bond_angstrom": 2.066, "share_of_its_oxygens_on_Si": 0.17, "share_of_its_oxygens_on_Hf": 0.79}}, "Si_O_Si_bridges": 42, "oxygens_on_one_Si": 12, "O_O_bonds": 0}, "structure_from_the_learned_potentials": {"cell_angstrom": [10.5, 10.5, 30.0], "elements": "Si O Si O O O O Si Si Si O Si Si O O O O O Si O O O Si Si O O Si O O Si Si O Si O O O O O Si O O Si O O O O O Si Si O O O O Si Si O O O O O O Si Si O O O O Si O Si O O O Hf Hf O Hf Hf O Hf Hf O O O O O O O O O Hf Hf Hf O O O O O O O Hf Hf Hf Hf O O O O Hf O O O Hf O O Hf O O O O O Hf O O O O O Hf O O O O Hf O Hf Hf Hf Hf O O O O O Hf Ca O U Ca U O Ca O O O O O Ca O U O O O O U O O O O", "tags": "111110010000110110011101010101100001001110000101001011000001110010111011222111211211211111222111121211121212111112122212112122121112111112111221111111111111111111111111", "positions_angstrom": [[6.484, 6.994, 9.711], [9.318, 0.128, 14.84], [6.531, 6.823, 15.262], [5.826, 1.67, 12.602], [7.251, 0.478, 9.859], [4.228, 0.771, 6.08], [3.615, 0.023, 8.434], [0.157, 5.193, 9.707], [8.544, 1.323, 6.195], [1.654, 8.799, 6.7], [7.317, 7.693, 6.177], [6.32, 3.353, 6.232], [6.687, 5.524, 12.552], [7.014, 3.448, 10.05], [10.498, 6.438, 8.621], [6.734, 6.172, 11.053], [0.446, 5.963, 11.113], [3.289, 8.769, 6.531], [4.272, 9.977, 7.049], [7.006, 8.448, 10.138], [0.166, 0.203, 12.335], [5.295, 4.897, 12.858], [1.027, 1.058, 5.911], [5.662, 3.106, 9.274], [3.034, 5.487, 8.097], [4.882, 1.943, 10.058], [7.544, 6.204, 6.819], [2.91, 6.364, 10.578], [8.376, 9.32, 8.06], [4.73, 1.127, 11.469], [8.262, 3.632, 11.0], [3.107, 3.1, 7.206], [0.102, 6.146, 7.041], [7.594, 2.522, 5.647], [7.888, 10.376, 5.78], [8.715, 2.153, 11.514], [9.104, 5.886, 6.512], [1.35, 9.315, 8.241], [5.41, 1.79, 14.194], [9.729, 10.22, 9.96], [9.369, 4.31, 10.043], [2.081, 4.222, 7.741], [1.308, 1.248, 7.516], [0.946, 4.78, 6.734], [2.177, 1.953, 5.133], [4.834, 0.478, 15.008], [8.712, 1.345, 7.84], [6.778, 9.825, 10.92], [7.343, 9.203, 6.78], [6.665, 4.953, 6.239], [1.161, 8.524, 11.065], [1.139, 9.95, 5.653], [5.225, 10.079, 11.211], [3.901, 5.825, 9.405], [8.544, 0.18, 8.964], [5.803, 9.532, 7.171], [6.145, 2.661, 7.71], [0.892, 7.412, 6.391], [7.179, 6.339, 8.398], [8.041, 4.526, 12.355], [1.253, 4.07, 9.174], [0.533, 10.028, 10.907], [2.012, 0.276, 8.628], [4.918, 3.121, 5.395], [4.185, 2.819, 14.521], [10.025, 1.533, 5.551], [1.608, 0.544, 10.156], [1.715, 7.019, 11.473], [4.755, 4.443, 9.509], [3.613, 2.255, 5.906], [4.927, 7.062, 9.264], [7.699, 9.975, 12.27], [2.066, 9.649, 23.018], [9.072, 7.977, 24.149], [0.332, 5.541, 22.54], [1.464, 4.036, 13.946], [9.076, 2.645, 21.958], [3.444, 1.611, 16.187], [9.081, 4.551, 23.046], [0.773, 10.063, 15.921], [5.552, 7.97, 20.262], [7.322, 6.732, 24.277], [7.416, 0.416, 17.6], [7.341, 1.083, 21.765], [5.57, 1.585, 23.723], [4.928, 6.662, 15.293], [8.91, 9.522, 19.144], [7.298, 5.889, 16.359], [0.232, 0.509, 17.643], [5.716, 1.927, 20.026], [3.813, 0.25, 23.556], [7.314, 0.249, 23.567], [5.569, 7.986, 24.142], [3.751, 6.351, 20.48], [3.856, 3.634, 21.475], [1.622, 7.159, 18.604], [7.286, 8.877, 20.918], [3.824, 9.172, 24.859], [3.78, 8.889, 20.787], [9.072, 1.581, 23.739], [0.552, 6.929, 16.851], [5.138, 3.204, 18.602], [7.325, 0.198, 19.918], [3.832, 5.544, 22.539], [0.296, 6.385, 20.715], [2.071, 1.585, 23.721], [2.686, 10.306, 16.517], [2.061, 7.078, 22.342], [7.464, 2.208, 16.744], [3.848, 1.1, 21.724], [9.332, 6.651, 18.41], [4.255, 7.785, 18.136], [2.082, 2.662, 21.922], [5.582, 4.558, 23.036], [7.34, 3.613, 21.545], [0.311, 0.247, 23.566], [5.563, 7.078, 22.336], [3.822, 6.73, 24.279], [7.494, 6.149, 20.504], [0.318, 9.167, 24.867], [2.39, 5.846, 16.533], [3.738, 0.326, 19.825], [7.312, 9.17, 24.867], [1.39, 1.342, 14.942], [2.081, 4.555, 23.037], [0.322, 6.726, 24.286], [0.193, 8.958, 20.77], [7.337, 5.542, 22.538], [0.318, 3.59, 21.512], [5.541, 9.904, 19.388], [9.416, 2.781, 16.626], [5.571, 9.65, 23.007], [7.941, 8.929, 17.27], [1.956, 1.735, 20.048], [7.527, 5.64, 18.322], [9.088, 7.641, 20.308], [5.599, 2.67, 21.994], [2.068, 7.981, 24.147], [2.02, 9.81, 19.314], [9.065, 1.586, 19.949], [0.266, 1.049, 21.754], [9.075, 7.074, 22.341], [9.066, 9.645, 23.021], [1.915, 7.929, 20.466], [4.182, 8.779, 15.838], [7.328, 3.55, 18.263], [0.489, 3.321, 15.541], [1.569, 2.019, 12.72], [8.726, 1.031, 13.239], [5.468, 2.661, 16.747], [3.564, 5.199, 14.185], [1.89, 6.774, 13.026], [3.257, 4.156, 18.644], [7.21, 6.533, 13.762], [3.874, 1.51, 18.196], [10.309, 5.441, 15.679], [10.336, 5.765, 13.433], [9.734, 2.678, 13.85], [3.516, 6.017, 18.241], [9.768, 8.604, 16.596], [6.908, 7.71, 18.517], [3.323, 1.183, 12.122], [5.513, 5.268, 18.634], [0.295, 0.448, 19.631], [7.011, 1.993, 14.73], [6.795, 8.401, 15.7], [2.071, 3.109, 16.674], [1.501, 8.219, 15.637]]}, "structure_after_r2SCAN": {"cell_angstrom": [10.5, 10.5, 30.0], "elements": "Si O Si O O O O Si Si Si O Si Si O O O O O Si O O O Si Si O O Si O O Si Si O Si O O O O O Si O O Si O O O O O Si Si O O O O Si Si O O O O O O Si Si O O O O Si O Si O O O Hf Hf O Hf Hf O Hf Hf O O O O O O O O O Hf Hf Hf O O O O O O O Hf Hf Hf Hf O O O O Hf O O O Hf O O Hf O O O O O Hf O O O O O Hf O O O O Hf O Hf Hf Hf Hf O O O O O Hf Ca O U Ca U O Ca O O O O O Ca O U O O O O U O O O O", "tags": "111110010000110110011101010101100001001110000101001011000001110010111011222111211211211111222111121211121212111112122212112122121112111112111221111111111111111111111111", "positions_angstrom": [[6.508, 6.978, 9.722], [9.376, 0.113, 14.771], [6.637, 6.856, 15.209], [5.877, 1.654, 12.512], [7.252, 0.46, 9.863], [4.228, 0.771, 6.08], [3.615, 0.023, 8.434], [0.162, 5.199, 9.701], [8.544, 1.323, 6.195], [1.654, 8.799, 6.7], [7.317, 7.693, 6.177], [6.32, 3.353, 6.232], [6.762, 5.498, 12.543], [7.017, 3.397, 10.061], [10.498, 6.438, 8.621], [6.79, 6.131, 11.039], [0.477, 5.959, 11.106], [3.289, 8.769, 6.531], [4.272, 9.977, 7.049], [7.053, 8.42, 10.158], [0.192, 0.176, 12.326], [5.37, 4.888, 12.87], [1.027, 1.058, 5.911], [5.666, 3.082, 9.273], [3.034, 5.487, 8.097], [4.862, 1.909, 10.026], [7.544, 6.204, 6.819], [2.935, 6.338, 10.569], [8.376, 9.32, 8.06], [4.745, 1.08, 11.433], [8.292, 3.604, 10.967], [3.107, 3.1, 7.206], [0.102, 6.146, 7.041], [7.594, 2.522, 5.647], [7.888, 10.376, 5.78], [8.824, 2.132, 11.429], [9.104, 5.886, 6.512], [1.35, 9.315, 8.241], [5.494, 1.801, 14.106], [9.737, 10.217, 9.95], [9.355, 4.336, 10.001], [2.081, 4.222, 7.741], [1.308, 1.248, 7.516], [0.946, 4.78, 6.734], [2.177, 1.953, 5.133], [4.948, 0.491, 14.941], [8.712, 1.345, 7.84], [6.806, 9.799, 10.922], [7.343, 9.203, 6.78], [6.665, 4.953, 6.239], [1.183, 8.518, 11.016], [1.139, 9.95, 5.653], [5.249, 10.033, 11.2], [3.925, 5.811, 9.393], [8.544, 0.18, 8.964], [5.803, 9.532, 7.171], [6.145, 2.661, 7.71], [0.892, 7.412, 6.391], [7.179, 6.339, 8.398], [8.083, 4.468, 12.342], [1.26, 4.071, 9.179], [0.544, 10.019, 10.885], [2.012, 0.276, 8.628], [4.918, 3.121, 5.395], [4.264, 2.818, 14.42], [10.025, 1.533, 5.551], [1.605, 0.562, 10.151], [1.749, 7.022, 11.444], [4.767, 4.425, 9.506], [3.613, 2.255, 5.906], [4.949, 7.052, 9.281], [7.736, 9.952, 12.272], [2.106, 9.75, 22.954], [9.112, 8.078, 24.085], [0.373, 5.642, 22.476], [1.454, 4.091, 13.851], [9.12, 2.754, 21.907], [3.53, 1.632, 16.096], [9.122, 4.652, 22.982], [0.846, 10.105, 15.875], [5.576, 8.092, 20.186], [7.363, 6.833, 24.212], [7.458, 0.502, 17.533], [7.379, 1.194, 21.696], [5.61, 1.686, 23.659], [5.032, 6.703, 15.218], [8.963, 9.625, 19.093], [7.388, 5.922, 16.308], [0.31, 0.601, 17.576], [5.734, 2.033, 19.961], [3.853, 0.351, 23.492], [7.354, 0.35, 23.503], [5.61, 8.087, 24.078], [3.807, 6.46, 20.403], [3.888, 3.747, 21.416], [1.697, 7.25, 18.543], [7.324, 8.983, 20.848], [3.865, 9.273, 24.795], [3.808, 9.014, 20.731], [9.113, 1.682, 23.675], [0.598, 6.989, 16.827], [5.184, 3.273, 18.509], [7.356, 0.302, 19.865], [3.873, 5.645, 22.475], [0.343, 6.511, 20.65], [2.112, 1.686, 23.657], [2.77, 10.316, 16.434], [2.101, 7.179, 22.278], [7.513, 2.276, 16.664], [3.886, 1.214, 21.663], [9.407, 6.701, 18.35], [4.375, 7.867, 18.108], [2.117, 2.769, 21.87], [5.623, 4.659, 22.972], [7.379, 3.716, 21.487], [0.352, 0.348, 23.502], [5.603, 7.178, 22.272], [3.862, 6.831, 24.215], [7.563, 6.223, 20.427], [0.358, 9.268, 24.803], [2.468, 5.939, 16.489], [3.767, 0.437, 19.765], [7.352, 9.271, 24.803], [1.48, 1.408, 14.921], [2.122, 4.656, 22.973], [0.363, 6.827, 24.221], [0.229, 9.078, 20.724], [7.378, 5.643, 22.474], [0.358, 3.71, 21.445], [5.578, 10.014, 19.33], [9.466, 2.847, 16.508], [5.612, 9.751, 22.943], [8.007, 9.027, 17.224], [1.99, 1.812, 19.987], [7.597, 5.696, 18.281], [9.117, 7.728, 20.25], [5.633, 2.776, 21.944], [2.109, 8.082, 24.083], [2.043, 9.9, 19.249], [9.119, 1.687, 19.866], [0.296, 1.182, 21.693], [9.116, 7.175, 22.277], [9.106, 9.746, 22.957], [1.949, 8.035, 20.418], [4.264, 8.807, 15.741], [7.382, 3.604, 18.182], [0.583, 3.375, 15.502], [1.611, 2.038, 12.646], [8.764, 1.028, 13.187], [5.527, 2.71, 16.652], [3.638, 5.201, 14.188], [1.93, 6.815, 12.998], [3.315, 4.232, 18.592], [7.329, 6.526, 13.719], [3.917, 1.582, 18.107], [10.396, 5.461, 15.653], [10.372, 5.913, 13.438], [9.817, 2.591, 13.782], [3.58, 6.102, 18.202], [9.854, 8.689, 16.62], [7.015, 7.794, 18.465], [3.355, 1.095, 12.123], [5.58, 5.336, 18.54], [0.325, 0.519, 19.588], [7.094, 2.024, 14.627], [6.921, 8.43, 15.629], [2.278, 3.246, 16.484], [1.499, 8.25, 15.537]]}, "run_times": ["melt and quench of 2 cells with the learned potential PET-MAD, 64 runs (168 atoms): 3,967 to 7,503 s each on 4 vCPUs (AMD EPYC).", "r²SCAN relaxation, 128 runs (168 atoms): 435 to 2,648 s each on 16 vCPUs (AMD EPYC, Intel Xeon).", "HSE06 single point, 4 runs (168 atoms): 721 to 2,052 s each on 16 vCPUs (AMD EPYC, Intel Xeon)."]}